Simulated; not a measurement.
{"formula": "PtSnSe", "space_group": "P2_13", "property": "orbital make-up of the electronic states", "method": {"name": "r²SCAN, with Löwdin's projections of the states", "program": "our DFT code", "known_error": "In our tests on 61 crystals, our DFT code and VASP agreed within 0.05 eV on a centre and 1 point on a share nine times in ten, but another choice of orbitals often changes a share by 10 to 60% of itself, and typically moves a centre by 0.1 eV, or by 0.3 for an early metal's d and 0.7 for a metal's p."}, "notes": ["Our DFT code projects the states on free atoms' orbitals, made orthogonal by Löwdin's method, and our own script averages over energy, so counts and shares are approximate.", "A shell's centre is the mean energy of the middle 80% of its filled states, over all its element's atoms, and its marks are the means around their 10% and 90% points. Its count includes its share of the bonds, so a formally empty shell has one too.", "Energies are from the valence-band top, and states are counted down to −12 eV, or −17 for Sn 5s, Sn 5p and Se 4p. A shell may have gaps between its marks, so its centre is a mean and needn't be a level. Weight in a distant band can pull a mark far out, and the centre too.", "The shares of the highest filled and the lowest empty state are means over any states that are degenerate with them. Those within 0.3 eV can differ, since a flatter band nearby can outweigh that state.", "The rest of the states lies in shells that aren't named, such as most elements' outer s, or in no orbital, as between the atoms. Most metals' empty p shells aren't projected on, so their neighbours' counts and shares take in part of that weight.", "These states are calculated without spin–orbit coupling, which would split Pt 5d, Se 4p and Sn 5p."], "structure": {"cell": {"a": 6.319}, "sites": [["Pt", "4a", 0.003, 0.003, 0.003], ["Sn", "4a", 0.378, 0.378, 0.378], ["Se", "4a", 0.6221, 0.6221, 0.6221]], "relaxed_in": "r²SCAN", "starting_structure": "a calculated one from the Materials Project"}, "values": {"filled_shells": {"Pt 5d": {"electrons_per_atom": 8.8, "centre_eV": -3.38, "lower_mark_eV": -5.3, "upper_mark_eV": -1.8}, "Sn 5s": {"electrons_per_atom": 1.5, "centre_eV": -7.11, "lower_mark_eV": -9.0, "upper_mark_eV": -2.8}, "Sn 5p": {"electrons_per_atom": 2.3, "centre_eV": -3.25, "lower_mark_eV": null, "upper_mark_eV": -0.7}, "Se 4p": {"electrons_per_atom": 4.5, "centre_eV": -3.54, "lower_mark_eV": -6.4, "upper_mark_eV": -0.7}}, "shares_within_0.3_eV_of_the_valence_band_top_percent": {"Se 4p": 48, "Sn 5p": 27, "Pt 5d": 14, "Sn 5s": 2, "the rest": 8}, "shares_within_0.3_eV_of_the_conduction_band_bottom_percent": {"Pt 5d": 38, "Se 4p": 22, "Sn 5s": 18, "Sn 5p": 13, "the rest": 9}, "shares_of_the_highest_filled_state_percent": {"Se 4p": 51, "Sn 5p": 25, "Pt 5d": 14, "Sn 5s": 2, "the rest": 8}, "shares_of_the_lowest_empty_state_percent": {"Pt 5d": 44, "Se 4p": 21, "Sn 5s": 19, "Sn 5p": 9, "the rest": 7}}, "ground_state": {"method": "r²SCAN", "program": "our DFT code", "energy_above_hull_meV_per_atom": 7, "magnetic_order": "none"}, "notes_on_the_results": {"notes": ["Part of Sn 5p lies far down, among the s bands, which pull its lower mark down to −8.7 eV, so that isn't given as a value.", "The remaining notes are on the crystal's structure and ground state.", "The crystal lies 7 meV per atom above another structure of this formula, one built by analogy with a form of PtGeSe, in space group Pca2_1.", "At its size, the gap in r²SCAN is typically 20 to 40% too narrow, by our tests, and can be under half the real one."]}, "run_times": {"this_property": ["Our DFT code, r²SCAN single point with density of states (12 atoms, 5×5×5 k-mesh, 9×9×9 k-mesh for the density of states): 18 s on 16 vCPUs (AMD EPYC)."]}}